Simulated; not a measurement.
{"formula": "BaPbMnSe3", "space_group": "Cmcm", "property": "Bader charges", "method": {"name": "r²SCAN+rVV10, with Bader's analysis of the density", "program": "our DFT code", "known_error": "In our tests on over 100 crystals, our DFT code's and VASP's mean charges of an element differed by 0.01 e in the median, and by about 0.3 e at most, in perchlorates, where our DFT code's match a calculation with all the electrons."}, "notes": ["A Bader charge is not an oxidation state: in a salt it's usually smaller, and in an alloy it also counts how the atoms share the space.", "Our own script averages the atoms' charges, and gives any maximum of the density on a bond between two like atoms of a non-metal or metalloid to those atoms.", "The values leave out spin–orbit coupling.", "The remaining notes are on the crystal's structure and ground state.", "Without spin–orbit coupling, the gap in r²SCAN+rVV10 of a compound of Pb, Bi or Po can be far wider than the real one, as it is in PbTe and Bi₂Te₃.", "With spin–orbit coupling a gap in r²SCAN+rVV10 is usually too narrow, so it needn't be nearer the real one than the gap without.", "r²SCAN+rVV10 can choose the wrong magnetic order, or give one to a crystal that really has none."], "caution": "The crystal's structure or ground state is in some doubt; see the notes after the results.", "values": {"mean_charges_e": {"Ba": 1.46, "Pb": 0.95, "Mn": 1.03, "Se": -1.15}, "mean_basin_volumes_Å3": {"Ba": 28.2, "Pb": 24.7, "Mn": 14.6, "Se": 35.8}}, "structure": {"cell": {"a": 4.316, "b": 14.176, "c": 11.43}, "sites": [["Ba", "4c", 0, 0.2528, 0.25], ["Pb", "4a", 0, 0, 0], ["Mn", "4c", 0, 0.5337, 0.25], ["Se", "4c", 0, 0.9307, 0.25], ["Se", "8f", 0, 0.358, 0.5761]], "relaxed_in": "r²SCAN+rVV10", "starting_structure": "a calculated one from the Open Quantum Materials Database"}, "ground_state": {"method": "r²SCAN+rVV10", "program": "our DFT code", "energy_above_hull_meV_per_atom": 54, "magnetic_order": "antiferromagnetic"}, "notes_on_the_results": {"notes": ["The remaining notes are on the crystal's structure and ground state.", "The ground state's band edges weren't searched for again with spin–orbit coupling, so its gap with that may be too wide."]}, "run_times": {"this_property": ["Our DFT code, r²SCAN+rVV10 single point with Bader charges (24 atoms, 60 k-points, spin-polarised): 66 s on 16 vCPUs (Intel Xeon)."]}}